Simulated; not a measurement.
{"formula": "Mo2C", "space_group": "P-3m1", "property": "plasma frequency and Fermi velocity", "method": {"name": "r²SCAN", "program": "The DFT code and BoltzTraP2 26.3.1", "known_error": "In our tests on 28 metals, its plasma frequencies missed the measured ones by 13% in the median and were mostly too high, most of all in the magnets Fe and FeSn, at 1.7 and 2.6 times the measured."}, "notes": ["BoltzTraP2 interpolated the bands from 606 irreducible k-points. The sums over the Fermi surface are at 300 K, without spin–orbit coupling. The plasma frequency is Drude's, unscreened. All electrons are taken to have one mean free path λ, which isn't calculated. Correlations that make electrons heavier are left out."], "values": {"plasma_frequency_eV": 6.64, "rms_fermi_velocity_1e5_m_per_s": 6.86, "resistivity_times_mean_free_path_1e-16_ohm_m2": 7.82, "lowest_plasma_frequency_eV": 6.1, "highest_plasma_frequency_eV": 7.59, "resistivity_times_mean_free_path_along_best_axis_1e-16_ohm_m2": 6.29, "resistivity_times_mean_free_path_along_worst_axis_1e-16_ohm_m2": 8.9}, "structure": {"cell": {"a": 3.052, "c": 4.645}, "sites": [["Mo", "2d", "1/3", "2/3", 0.2505], ["C", "1a", 0, 0, 0]], "relaxed_in": "r²SCAN", "starting_structure": "a calculated one from the Materials Project"}, "ground_state": {"method": "r²SCAN", "program": "dft", "energy_above_hull_meV_per_atom": 66, "magnetic_order": "none"}, "notes_on_the_results": {"notes": ["The plasma frequency is 6.10 eV in the ab plane and 7.59 along c, with a root mean square of 6.64.", "The resistivity times λ is 8.90 × 10⁻¹⁶ Ω m² in the ab plane and 6.29 along c, with a harmonic mean of 7.82.", "The remaining notes are on the crystal's structure and ground state.", "The crystal lies 66 meV per atom above another structure of this formula, one from the Materials Project in space group Pbcn."]}, "run_times": {"this_property": ["r²SCAN single point with band energies, 3 runs (3 atoms, 1,521 k-points): from 8 s (bands at 238 k-points) to 9 s (bands at 606 k-points) on 4 vCPUs (AMD EPYC), summing to 25 s.", "BoltzTraP2, band interpolation and Boltzmann transport, 2 runs (3 atoms, 3 bands): 8 s (238 irreducible k-points) and 9 s (606 irreducible k-points) on 4 vCPUs (AMD EPYC).", "Together these used 2.8 vCPU-minutes."]}}